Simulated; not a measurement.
{"material": "amorphous SiO₂/largely crystalline HfO₂ with an oxide layer of 75% Ga and 25% Sm", "family": "dipole layers between amorphous silica and largely crystalline hafnia", "design": {"dopant": "Ga", "codopant": "Sm", "share": 25}, "added_cations_1e14_per_cm2": {"Ga": 5.44, "Sm": 1.81}, "method": "Learned potentials made this structure. NEP89 quenched the two films, and PET-MAD relaxed them, and then, with every mass set to 25 u, melted the middle of the stack at 5000 K, held it at 3200 K for 4.5 ps, cooled it to 1400 K in 9 ps and then to 100 K, and relaxed it. r²SCAN in our DFT code at 500 eV (PAW, Γ point, dipole correction) then relaxed it for up to 12 steps, towards 0.12 eV/Å. Atoms tagged 0 stayed where the potentials put them, and those tagged 2 moved as one body. The undoped stacks' and crystalline oxides' values were calculated beforehand in our DFT code, with the same PAW files. A threshold shift is the vacuum step of a blank, which is the same stack with a layer of HfO₂, less this stack's. The learned potential is poor for open 4f shells, so it melted Y in place of Sm, and only the DFT relaxation tells the two apart. There Sm is trivalent, with its 4f electrons held in the core, so their levels are left out of the gap.", "check_against_measurements": "This method missed its check: for six elements, differences between mean shifts were 0.32 V off, where 0.25 was allowed and predicting no change gives 0.44. That supports a large change's direction, and not its size. The other quantities are unchecked. No measured shift was compared for Ga. No measured shift was compared for Sm.", "limits": "There is no silicon channel, gate metal or fixed charge, and the layer was put at the interface by hand. The potentials have no explicit long-range electrostatics. PET-MAD's energies favour large dipoles more than r²SCAN's do, so it probably exaggerates differences between layers. The slab's free faces can set its gap. The melt's height is fixed by an assumed volume for each oxide, which the added thickness mostly repeats.", "note": "This is one small glass. Its step scatters from glass to glass by 0.6 to 1.2 V, depending on the layer, so only the mean of many is a prediction. A state's shares are as our DFT code divides it among the atoms, and another division would give other shares.", "caution": "Some of these results are doubtful; see the notes after them.", "zero_of_the_shifts": "The blank only adds HfO₂ to HfO₂, which should shift nothing, yet its vacuum step lies 0.26 ± 0.05 V from that of the stack with no layer, for an unknown cause. So the zero of these shifts is unsure by about that much, and those from the blank were mostly more negative than the measured ones. This layer's mean shift is negative from the blank and positive from the stack with no layer, so the calculation doesn't show which way it moves a threshold.", "threshold_shift_of_all_cells_V": {"mean": -0.118, "standard_error": 0.086, "cells": 127, "mean_from_the_stack_with_no_layer": 0.145}, "r2SCAN": {"vacuum_step_hafnia_less_silica_eV": -1.77, "slab_gap_eV": 3.548, "highest_filled_state_shares": {"Si": 0.01, "O": 0.95, "Hf": 0.01, "Ga": 0.03, "Sm": 0.0}, "lowest_empty_state_shares": {"Si": 0.0, "O": 0.43, "Hf": 0.57, "Ga": 0.0, "Sm": 0.0}, "threshold_shift_V": 0.609, "largest_force_left_eV_per_angstrom": 0.105, "dopants": {"Ga": {"effective_coordination_number": 3.93, "oxygen_bond_angstrom": 1.857, "share_of_its_oxygens_on_Si": 0.4, "share_of_its_oxygens_on_Hf": 0.65}, "Sm": {"effective_coordination_number": 5.57, "oxygen_bond_angstrom": 2.318, "share_of_its_oxygens_on_Si": 0.27, "share_of_its_oxygens_on_Hf": 0.73}}, "Si_O_Si_bridges": 42, "oxygens_on_one_Si": 12, "O_O_bonds": 0}, "structure_from_the_learned_potentials": {"cell_angstrom": [10.5, 10.5, 29.0], "elements": "Si Si O O Si O Si O Si Si O O O O O O Si O O Si O O Si O O O O O Si O O O O Si O O Si Si O O Si O Si Si O O Si Si O O O O O O Si O O O O O O O Si O O Si O Si Si O O Si O O O O O O Hf O Hf O O O Hf O O O O O O O Hf O O Hf O O O Hf O Hf Hf Hf Hf O Hf O Hf Hf O Hf O O O O O Hf O O Hf Hf O O Hf Hf O O O O O O O O O Hf Hf O O O Hf O Hf Hf O O O Ga Ga O O O Sm O O Ga Ga O Ga O O Sm O Ga", "tags": "01010000111000011101111001001111111001100001110001010110001110011110111022211112211121111122122211112122122121122121211221212111121112221121111211111111111111111111", "positions_angstrom": [[4.026, 0.804, 6.086], [8.764, 4.642, 10.338], [7.85, 9.579, 5.24], [8.061, 5.97, 9.735], [6.425, 9.243, 5.998], [7.815, 1.216, 8.454], [9.622, 6.257, 5.915], [5.628, 2.714, 8.733], [4.979, 7.524, 11.102], [2.597, 2.574, 10.707], [1.687, 5.917, 11.819], [0.784, 2.546, 5.395], [5.471, 4.987, 5.446], [0.204, 5.222, 5.215], [9.85, 6.064, 7.534], [5.972, 7.55, 9.792], [6.934, 2.138, 9.451], [2.034, 9.857, 9.421], [6.724, 6.075, 7.507], [6.609, 6.236, 9.111], [10.182, 4.475, 9.577], [3.63, 3.714, 10.213], [1.603, 4.52, 12.581], [9.876, 7.841, 5.568], [8.093, 5.905, 5.406], [3.458, 7.334, 10.543], [2.8, 4.302, 5.334], [1.184, 4.244, 7.408], [8.9, 10.336, 11.277], [6.223, 1.33, 10.682], [1.618, 6.166, 9.109], [2.084, 1.915, 9.328], [6.281, 3.211, 12.529], [4.685, 3.978, 9.021], [5.607, 5.104, 9.65], [3.598, 0.368, 7.619], [8.024, 10.09, 8.363], [1.931, 6.86, 10.534], [8.336, 1.223, 11.957], [4.524, 2.376, 5.93], [1.084, 0.961, 5.698], [5.212, 10.276, 5.614], [9.383, 9.387, 5.81], [9.177, 8.952, 14.047], [8.984, 4.873, 11.895], [3.269, 1.532, 11.743], [1.238, 4.073, 5.796], [2.177, 0.593, 8.408], [4.113, 4.438, 7.587], [3.625, 10.474, 13.988], [6.049, 7.687, 5.599], [5.139, 8.964, 11.759], [2.629, 0.649, 5.217], [8.171, 9.697, 9.949], [6.739, 1.678, 12.172], [6.734, 9.429, 7.6], [9.28, 9.691, 7.415], [1.032, 0.646, 7.286], [7.883, 3.324, 9.999], [1.407, 3.341, 11.508], [0.83, 8.036, 10.727], [10.432, 10.447, 5.117], [4.257, 4.004, 6.029], [5.634, 10.384, 15.831], [5.285, 6.241, 12.14], [1.19, 9.606, 10.776], [10.41, 0.098, 10.769], [0.467, 5.274, 8.428], [2.577, 0.637, 12.955], [8.924, 9.232, 12.477], [1.953, 9.847, 12.164], [6.55, 6.152, 5.913], [5.563, 9.74, 23.072], [8.029, 8.32, 21.729], [3.014, 9.863, 23.185], [4.779, 8.397, 17.133], [6.966, 1.334, 17.49], [0.336, 1.11, 21.217], [0.761, 4.568, 18.229], [0.036, 9.891, 23.228], [9.865, 1.316, 22.875], [7.286, 7.987, 17.291], [0.3, 8.184, 21.091], [2.605, 0.64, 16.722], [9.632, 4.654, 22.742], [2.943, 4.93, 17.736], [10.409, 5.946, 16.813], [9.568, 5.536, 19.241], [4.338, 0.265, 18.545], [0.407, 4.689, 21.257], [3.125, 6.521, 23.112], [8.053, 4.468, 21.558], [5.791, 1.576, 19.148], [0.628, 2.98, 23.021], [8.498, 6.346, 23.203], [6.785, 9.925, 21.502], [5.087, 5.427, 15.517], [2.369, 6.218, 15.332], [7.315, 6.629, 19.607], [1.222, 8.196, 18.891], [5.593, 1.264, 21.266], [5.952, 8.081, 18.901], [4.268, 8.203, 22.623], [1.958, 2.976, 21.496], [7.086, 1.197, 15.425], [2.781, 8.23, 21.209], [1.67, 9.926, 21.578], [9.442, 7.299, 14.208], [4.32, 1.016, 22.876], [8.981, 1.489, 18.098], [1.581, 6.314, 19.425], [9.69, 7.995, 22.78], [0.438, 6.406, 23.084], [5.482, 8.177, 20.929], [2.858, 4.768, 21.268], [7.827, 2.229, 19.767], [5.846, 1.707, 23.883], [4.222, 4.564, 19.331], [5.988, 3.744, 18.752], [8.716, 2.926, 23.584], [6.994, 6.295, 21.685], [7.945, 4.214, 19.267], [8.104, 0.836, 22.154], [1.514, 3.037, 19.404], [4.388, 4.904, 22.777], [3.809, 6.534, 16.74], [10.095, 8.38, 17.831], [0.36, 0.928, 17.98], [5.416, 4.991, 21.046], [3.544, 2.98, 22.946], [1.882, 9.958, 19.535], [9.471, 3.358, 18.159], [4.771, 6.415, 18.624], [5.616, 6.732, 23.059], [2.798, 1.112, 21.354], [1.751, 6.43, 21.514], [5.53, 4.824, 13.42], [6.728, 9.986, 19.493], [6.076, 4.259, 23.563], [2.282, 8.004, 17.24], [2.35, 1.225, 18.68], [5.456, 8.059, 14.416], [8.841, 6.767, 17.87], [6.905, 2.773, 22.644], [9.012, 1.466, 16.025], [7.42, 5.263, 14.244], [1.513, 1.521, 13.756], [6.455, 8.634, 15.771], [5.118, 9.589, 13.438], [0.033, 9.537, 14.753], [2.931, 4.259, 13.558], [6.286, 0.716, 13.416], [0.693, 1.164, 15.648], [0.417, 4.72, 13.773], [7.938, 9.517, 14.941], [4.122, 10.144, 16.801], [6.745, 4.636, 15.941], [6.35, 2.997, 15.296], [9.128, 5.571, 13.515], [3.922, 2.558, 19.35], [1.176, 3.402, 16.419], [0.763, 7.621, 15.67], [7.698, 5.148, 17.337], [1.844, 4.46, 15.132]]}, "structure_after_r2SCAN": {"cell_angstrom": [10.5, 10.5, 29.0], "elements": "Si Si O O Si O Si O Si Si O O O O O O Si O O Si O O Si O O O O O Si O O O O Si O O Si Si O O Si O Si Si O O Si Si O O O O O O Si O O O O O O O Si O O Si O Si Si O O Si O O O O O O Hf O Hf O O O Hf O O O O O O O Hf O O Hf O O O Hf O Hf Hf Hf Hf O Hf O Hf Hf O Hf O O O O O Hf O O Hf Hf O O Hf Hf O O O O O O O O O Hf Hf O O O Hf O Hf Hf O O O Ga Ga O O O Sm O O Ga Ga O Ga O O Sm O Ga", "tags": "01010000111000011101111001001111111001100001110001010110001110011110111022211112211121111122122211112122122121122121211221212111121112221121111211111111111111111111", "positions_angstrom": [[4.026, 0.804, 6.086], [8.794, 4.577, 10.322], [7.85, 9.579, 5.24], [8.093, 5.926, 9.761], [6.425, 9.243, 5.998], [7.815, 1.216, 8.454], [9.622, 6.257, 5.915], [5.628, 2.714, 8.733], [5.042, 7.47, 11.098], [2.671, 2.561, 10.684], [1.786, 5.869, 11.84], [0.784, 2.546, 5.395], [5.471, 4.987, 5.446], [0.204, 5.222, 5.215], [9.85, 6.064, 7.534], [6.037, 7.54, 9.796], [6.922, 2.114, 9.468], [2.029, 9.826, 9.384], [6.724, 6.075, 7.507], [6.654, 6.222, 9.11], [10.198, 4.425, 9.548], [3.646, 3.746, 10.198], [1.744, 4.447, 12.553], [9.876, 7.841, 5.568], [8.093, 5.905, 5.406], [3.524, 7.28, 10.529], [2.8, 4.302, 5.334], [1.184, 4.244, 7.408], [8.94, 10.245, 11.283], [6.256, 1.294, 10.717], [1.61, 6.16, 9.131], [2.111, 1.902, 9.333], [6.286, 3.075, 12.64], [4.705, 3.99, 9.008], [5.64, 5.099, 9.637], [3.598, 0.368, 7.619], [8.024, 10.09, 8.363], [1.994, 6.825, 10.55], [8.382, 1.125, 11.982], [4.524, 2.376, 5.93], [1.084, 0.961, 5.698], [5.212, 10.276, 5.614], [9.383, 9.387, 5.81], [9.329, 8.684, 13.977], [9.07, 4.729, 11.878], [3.423, 1.544, 11.69], [1.238, 4.073, 5.796], [2.177, 0.593, 8.408], [4.113, 4.438, 7.587], [3.748, 10.405, 13.94], [6.049, 7.687, 5.599], [5.194, 8.869, 11.829], [2.629, 0.649, 5.217], [8.194, 9.667, 9.941], [6.783, 1.555, 12.23], [6.734, 9.429, 7.6], [9.28, 9.691, 7.415], [1.032, 0.646, 7.286], [7.878, 3.288, 10.014], [1.461, 3.285, 11.487], [0.919, 8.008, 10.807], [10.432, 10.447, 5.117], [4.257, 4.004, 6.029], [5.772, 9.97, 15.783], [5.362, 6.148, 12.086], [1.248, 9.584, 10.77], [10.445, 0.036, 10.794], [0.467, 5.274, 8.428], [2.761, 0.635, 12.894], [8.994, 9.096, 12.452], [2.063, 9.894, 12.106], [6.55, 6.152, 5.913], [5.878, 9.221, 23.09], [8.343, 7.802, 21.748], [3.328, 9.345, 23.203], [5.066, 7.925, 17.17], [7.215, 0.722, 17.533], [0.66, 0.608, 21.242], [1.031, 4.079, 18.227], [0.351, 9.373, 23.246], [10.179, 0.798, 22.894], [7.537, 7.491, 17.238], [0.606, 7.659, 21.111], [2.871, 0.162, 16.814], [9.946, 4.136, 22.761], [3.23, 4.412, 17.78], [10.624, 5.488, 16.786], [9.849, 5.062, 19.232], [4.601, -0.234, 18.644], [0.71, 4.181, 21.277], [3.439, 6.002, 23.131], [8.367, 3.95, 21.577], [6.07, 1.092, 19.185], [0.943, 2.461, 23.04], [8.812, 5.828, 23.221], [7.099, 9.406, 21.52], [5.284, 5.053, 15.538], [2.615, 5.764, 15.428], [7.603, 6.126, 19.615], [1.448, 7.69, 18.917], [5.907, 0.746, 21.285], [6.252, 7.571, 18.919], [4.582, 7.684, 22.642], [2.272, 2.457, 21.514], [7.322, 0.754, 15.475], [3.095, 7.712, 21.228], [1.984, 9.408, 21.597], [9.565, 7.043, 14.128], [4.634, 0.498, 22.894], [9.247, 0.991, 18.099], [1.869, 5.816, 19.435], [10.004, 7.477, 22.798], [0.752, 5.888, 23.102], [5.787, 7.659, 20.958], [3.173, 4.25, 21.287], [8.085, 1.744, 19.774], [6.16, 1.188, 23.902], [4.508, 4.055, 19.356], [6.256, 3.235, 18.74], [9.03, 2.408, 23.602], [7.308, 5.776, 21.704], [8.218, 3.731, 19.254], [8.418, 0.318, 22.172], [1.786, 2.562, 19.418], [4.702, 4.385, 22.796], [4.012, 6.074, 16.837], [10.343, 7.909, 17.832], [0.624, 0.458, 18.051], [5.745, 4.45, 21.07], [3.858, 2.462, 22.965], [2.136, 9.433, 19.566], [9.743, 2.873, 18.184], [5.019, 5.945, 18.702], [5.931, 6.214, 23.078], [3.112, 0.594, 21.373], [2.066, 5.912, 21.533], [5.568, 4.768, 13.398], [7.025, 9.453, 19.525], [6.39, 3.741, 23.582], [2.545, 7.567, 17.288], [2.602, 0.722, 18.758], [5.564, 7.758, 14.39], [9.092, 6.276, 17.856], [7.22, 2.255, 22.663], [9.266, 1.02, 16.066], [7.54, 5.045, 14.257], [1.748, 1.56, 13.74], [6.637, 8.198, 15.755], [5.226, 9.403, 13.545], [0.219, 9.224, 14.64], [3.125, 4.145, 13.449], [6.419, 0.514, 13.447], [0.993, 0.745, 15.608], [0.595, 4.578, 13.782], [8.104, 9.165, 14.944], [4.386, 9.664, 16.914], [6.972, 4.261, 15.895], [6.728, 2.564, 15.446], [9.235, 5.324, 13.513], [4.196, 2.062, 19.448], [1.412, 3.02, 16.39], [0.964, 7.226, 15.628], [7.946, 4.673, 17.332], [2.038, 4.047, 15.063]]}, "notes_on_the_results": {"known_limit": "Where our DFT code holds a lanthanide's 4f shell in the core, it uses pslibrary's PAW files with an added f projector. That projector was set by agreement with VASP, so a repeat in VASP isn't wholly independent. "}, "run_times": ["melt and quench of 2 cells with the learned potential PET-MAD, 64 runs (164 atoms): 2,119 to 5,181 s each on 4 vCPUs (AMD EPYC, Intel Xeon).", "r²SCAN relaxation in our DFT code, 128 runs (164 atoms): 123 to 855 s each on 16 vCPUs (AMD EPYC, Intel Xeon).", "HSE06 single point in our DFT code, 4 runs (164 atoms): 440 to 937 s each on 16 vCPUs (AMD EPYC, Intel Xeon)."]}